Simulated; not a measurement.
{"step": "O–H → H on another O, sought towards the channel's middle, in a cell of charge +1", "site": "one of the stack's own O atoms", "place": "2.0 Å into the amorphous Al₂O₃ from interface 2, amorphous InGaZnO₄ over amorphous Al₂O₃", "stack": "amorphous Al₂O₃ on amorphous InGaZnO₄", "series": ["a proton's hop in amorphous Al₂O₃, towards the channel's middle, in a stack of amorphous Al₂O₃ on amorphous InGaZnO₄, by its depth at interface 2, amorphous InGaZnO₄ over amorphous Al₂O₃"], "model": "The clean cell has 270 atoms and is 11.0 × 11.0 Å in the plane. It repeats 14 Å of amorphous InGaZnO₄ and 11 Å of amorphous Al₂O₃, with no vacuum. The periodic stack has 14 Å of amorphous InGaZnO₄ and 11 Å of amorphous Al₂O₃, with two abrupt interfaces and no hydrogen. Both glasses were melted and quenched together, with walls to keep their cations from mixing, on the learned potential NEP89, and then annealed on the learned potential PET-MAD, while a restraint kept the layers from polarising along the normal. This one was chosen from 8 that r²SCAN relaxed, by their energies, gaps, built-in fields and odd coordinations. r²SCAN aged it by keeping whichever of 630 local disturbances lowered it, and relaxed its atoms and its period at a fixed area. The disorder of so small a cell leaves a built-in field of about 0.4 V/nm in the amorphous InGaZnO₄, in r²SCAN. It is one model of many possible local structures.", "method": "Plane-wave PAW DFT in our DFT code, with waves that fade out about a cutoff of 510 eV and end at 561, the one k-point (¼, ¼, ¼) and 0.01 eV of Gaussian smearing. A model of springs sketched routes for this step, with its possible partners and the sides from which they meet. A learned potential followed those, and proposed 4 routes. The meta-GGA r²SCAN took a single point at each one's top, and relaxed the ends of the lowest 2, with all atoms free in a fixed lattice. It ran a climbing-image nudged elastic band of five inner images on 1 of them. The screened hybrid HSE06 then relaxed that route's ends and band again. The values in the double range-separated hybrid HISS are single points on HSE06's structures. A charge's periodic images are removed by this study's own solution of Komsa and Pasquarello's model for layered dielectrics. A band edge is the bulk's in the same functional, lined up by the potential in its layer. Every functional's start, top and end were solved with a search for lower electronic states. This is one step at one site of one model, and another mechanism can be lower. The energies have no vibrations, tunnelling or temperature.", "known_errors": "Against 10 measured activation energies of H₂'s reaction with dangling bonds and of the H's loss, with zero-point terms, HSE06 was 0.35 eV off on average (16% of their size). That missed our marks, but beat predicting no change between like cases. The others' mean misses were: HISS 0.36 eV (17%), r²SCAN 0.39 eV (18%). At the Si and Ge of a channel, its barriers counted from H₂ in the gas were on average 0.33 eV too low (21%), and its energies to free an H atom 0.48 eV too high (18%). Some of the measured barriers count from H₂ dissolved in the oxide, which could move that first error by 0.1 eV (6%) either way. Those are all in Si, SiGe, SiC or SiO₂, and no other material's, passivant's or step's energy was checked. In 162 cases drawn at random, a wider search from another seed found a top over 0.1 eV lower in r²SCAN for 11, by up to 1.05 eV (65% of its barrier). In 124 cases, VASP's r²SCAN barrier on the same structures differed by 0.01 eV on average (0.9%).", "conventions": "The reaction energy is the end's less the start's. Each is this route's own local minimum, with the reactants or the products side by side, and their lowest form can lie well under it. Atoms keep their numbers in the clean stack, but for added ones and the site's own H, which follow those, and z runs across the layers. Each near atom is given in one periodic image, so a bond may cross the cell's edge. An IAO charge is an atom's charge in our DFT code's intrinsic atomic orbitals. This thin cell's gap is wider than the bulk's, so it can hold a carrier on atoms that it would leave in a thick layer.", "bonds_in_HSE06": {"broken": ["O73–H271"], "formed": ["O118–H271"]}, "barrier_eV": {"HSE06": 0.39, "HISS": 0.47, "r²SCAN": 0.36}, "reverse_barrier_eV": {"HSE06": 0.21, "HISS": 0.27, "r²SCAN": 0.18}, "reaction_energy_eV": {"HSE06": 0.18, "HISS": 0.2, "r²SCAN": 0.18}, "agreement_of_the_functionals": {"spread_of_the_barrier": "0.11 eV, or 28% of HSE06's barrier", "all_give_the_reaction_energy_one_sign": true}, "paths": {"HSE06": {"distance_along_it_angstrom": [0.0, 0.32, 0.71, 1.03, 1.24, 1.49, 1.67], "uncorrected_energy_eV": [0.0, 0.02, 0.17, 0.4, 0.29, 0.21, 0.2], "lengths_angstrom": {"O73–H271": [0.97, 0.98, 1.02, 1.24, 1.49, 1.71, 1.8], "O118–H271": [2.19, 2.0, 1.64, 1.24, 1.06, 1.0, 0.99]}}, "r²SCAN": {"distance_along_it_angstrom": [0.0, 0.31, 0.66, 0.98, 1.17, 1.42, 1.59], "uncorrected_energy_eV": [0.0, 0.02, 0.16, 0.37, 0.27, 0.2, 0.19], "lengths_angstrom": {"O73–H271": [0.98, 0.98, 1.02, 1.25, 1.48, 1.7, 1.8], "O118–H271": [2.16, 1.97, 1.64, 1.25, 1.07, 1.01, 1.0]}}}, "hydrogen's_vibrations_in_r²SCAN": {"moving_atoms_with_all_others_held": ["H271"], "harmonic_modes_per_cm": {"start": [569, 1047, 3454], "top": ["934i", 1352, 1463], "end": [1003, 1059, 3025]}, "zero_point_energy_to_add_eV": {"barrier": {"H": -0.14, "D": -0.099}, "reverse_barrier": {"H": -0.141, "D": -0.1}, "reaction_energy": {"H": 0.001, "D": 0.001}}}, "rates": {"about": "Estimates as (kT/h) exp(−barrier/kT), with any zero-point term above, and with no entropy or tunnelling. They are for atoms that already lie as at that end, so the supply of a reactant isn't in them. A barrier under 0.15 eV has none, nor has a path with no top between its ends, or an end that is held or that lies over a dip. The isotope ratio is from the harmonic partition functions of the modes above. An error of 0.1 eV is a factor of 18 at 125 °C, and of 6 at 400 °C.", "forward at 125 °C": {"log10_per_second": {"HSE06": 9.8, "HISS": 8.7, "r²SCAN": 10.1}, "spread_in_decades": 1.4, "rate_over_that_with_D_for_every_moving_H": 3.8}, "forward at 400 °C": {"log10_per_second": {"HSE06": 11.3, "HISS": 10.7, "r²SCAN": 11.5}, "spread_in_decades": 0.8, "rate_over_that_with_D_for_every_moving_H": 2.4}}, "electrons_in_HSE06": {"gap of amorphous InGaZnO₄, eV": 2.62, "start": {"iao_charges": {"H271": 0.41, "O73": -0.76, "O118": -0.89}}, "top": {"iao_charges": {"H271": 0.37, "O73": -0.85, "O118": -0.82}}, "end": {"iao_charges": {"H271": 0.39, "O73": -0.94, "O118": -0.76}}}, "ends_in_HSE06": {"start": [{"atom": "H271", "bonds_angstrom": {"O73": 0.971}}, {"atom": "O73", "bonds_angstrom": {"H271": 0.971, "Al160": 1.818, "Al166": 1.854}, "bond_angles_degrees": [108.5, 110.5, 138.7]}, {"atom": "O118", "bonds_angstrom": {"Al191": 1.776, "Al143": 1.919, "In27": 2.183}, "bond_angles_degrees": [95.3, 121.3, 137.0]}], "end": [{"atom": "H271", "bonds_angstrom": {"O118": 0.994}}, {"atom": "O73", "bonds_angstrom": {"Al160": 1.72, "Al166": 1.742}, "bond_angles_degrees": [137.7]}, {"atom": "O118", "bonds_angstrom": {"H271": 0.994, "Al191": 1.829, "Al143": 2.273, "In27": 2.335}, "bond_angles_degrees": [88.9, 98.4, 102.0, 110.4, 113.9, 141.5]}]}, "near_atoms_in_HSE06_angstrom": {"start": {"H271": [-0.03, 0.57, -0.24], "O73": [0.57, 1.26, -0.56], "O118": [-0.31, -1.51, 0.36], "Al191": [-0.27, -1.83, -1.39], "Al160": [2.27, 0.59, -0.51], "O89": [2.3, -0.54, 0.84], "Al166": [-0.28, 2.9, -0.61], "O255": [-0.04, -0.54, -2.58], "O257": [-0.57, 0.27, 2.63], "Ga5": [1.29, 0.15, 2.52], "In27": [-1.83, -1.21, 1.89], "Al143": [1.32, -2.46, 0.75], "O86": [1.2, -2.76, -1.15], "O135": [1.3, 2.03, 2.0], "O209": [-1.57, 2.89, 0.51], "O96": [1.45, -1.9, 2.56], "O235": [-1.72, -2.73, -1.74], "O194": [3.14, 2.06, -0.09], "O139": [-0.78, 3.02, -2.25], "Al181": [2.19, 3.12, 1.0], "O208": [1.0, 4.0, -0.01], "O136": [0.76, -4.28, 0.88]}, "top, those over 0.1 Å from the start": {"H271": [0.0, 0.0, 0.0], "O73": [0.52, 1.04, -0.42], "O118": [-0.32, -1.17, 0.26], "Al166": [-0.28, 2.65, -0.56], "Al143": [1.43, -2.46, 0.73], "O139": [-0.76, 2.93, -2.2], "O208": [0.95, 3.88, 0.01]}, "end, those over 0.1 Å from the start": {"H271": [-0.18, -0.31, 0.22], "O73": [0.57, 1.16, -0.51], "O118": [-0.4, -1.28, 0.26], "Al191": [-0.25, -1.79, -1.49], "Al166": [-0.26, 2.69, -0.59], "O255": [-0.03, -0.54, -2.69], "In27": [-1.95, -1.19, 2.01], "Al143": [1.46, -2.5, 0.74]}}, "other_routes_in_r²SCAN": ["Its end relaxed to the start's bonds, or most of the way."], "run_times": ["r²SCAN relaxation in our DFT code (270 atoms): 71 s on 16 vCPUs (AMD EPYC).", "r²SCAN single point with a search for lower states in our DFT code, 4 runs (270 to 271 atoms): 126 to 137 s each on 16 vCPUs (AMD EPYC).", "sketches of the reaction's routes from a model of springs: 5 s on 2 vCPUs (AMD EPYC).", "searches for saddles and their ends with a learned potential, and not DFT (271 atoms): 22 s on one shared H100.", "r²SCAN single point in our DFT code, 4 runs (271 atoms): 36 to 49 s each on 16 vCPUs (AMD EPYC).", "r²SCAN relaxation of a reaction's end in our DFT code, 4 runs (271 atoms): 78 to 189 s each on 16 vCPUs (AMD EPYC).", "r²SCAN elastic band in our DFT code (271 atoms): 607 s on 16 vCPUs (AMD EPYC).", "HSE06 relaxation in our DFT code (270 atoms): 19 s on one H200.", "HSE06 single point with a search for lower states in our DFT code, 3 runs (270 to 271 atoms): 35 to 40 s each on one H200.", "HSE06 relaxation of a reaction's end in our DFT code (271 atoms): 300 s on 16 vCPUs (AMD EPYC).", "HSE06 relaxation of a reaction's end in our DFT code (271 atoms): 15 s on one H200.", "HSE06 elastic band in our DFT code (271 atoms): 86 s on one H100.", "HSE06 single point with a search for lower states in our DFT code (271 atoms): 41 s on one H100.", "HISS single point with a search for lower states in our DFT code, 2 runs (270 to 271 atoms): 53 to 63 s each on one H100.", "HISS single point with a search for lower states in our DFT code, 2 runs (271 atoms): 49 to 52 s each on one H200.", "r²SCAN displacements of hydrogen in our DFT code, 3 runs (271 atoms): 141 to 184 s each on 16 vCPUs (AMD EPYC)."]}